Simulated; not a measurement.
{"formula": "SnN7H16Se3", "space_group": "P-1", "property": "orbital make-up of the electronic states", "method": {"name": "r²SCAN+rVV10, with Löwdin's projections of the states", "program": "our DFT code", "known_error": "In our tests on 61 crystals, our DFT code and VASP agreed within 0.05 eV on a centre and 1 point on a share nine times in ten, but another choice of orbitals often changes a share by 10 to 60% of itself, and typically moves a centre by 0.1 eV, or by 0.3 for an early metal's d and 0.7 for a metal's p."}, "notes": ["Our DFT code projects the states on free atoms' orbitals, made orthogonal by Löwdin's method, and our own script averages over energy, so counts and shares are approximate.", "A shell's centre is the mean energy of the middle 80% of its filled states, over all its element's atoms, and its marks are the means around their 10% and 90% points. Its count includes its share of the bonds, so a formally empty shell has one too.", "Energies are from the valence-band top, and states are counted down to −12 eV, or −17 for Sn 5s. A shell may have gaps between its marks, so its centre is a mean and needn't be a level. Weight in a distant band can pull a mark far out, and the centre too.", "The shares of the highest filled and the lowest empty state are means over any states that are degenerate with them. Those within 0.3 eV can differ, since a flatter band nearby can outweigh that state.", "The rest of the states lies in shells that aren't named, such as most elements' outer s, or in no orbital, as between the atoms.", "These states are calculated without spin–orbit coupling, which would split Se 4p and Sn 5p.", "The remaining notes are on the crystal's structure and ground state.", "In a crystal of molecules, the gap in r²SCAN+rVV10 was typically 35 to 45% narrower than by G₀W₀ in our tests."], "caution": "Some of these results are doubtful; see the notes after them.", "values": {"filled_shells": {"Sn 5s": {"electrons_per_atom": 1.3, "centre_eV": -7.53, "lower_mark_eV": -12.9, "upper_mark_eV": -5.5}, "Sn 5p": {"electrons_per_atom": 1.9, "centre_eV": -3.62, "lower_mark_eV": -11.6, "upper_mark_eV": -1.6}, "N 2p": {"electrons_per_atom": 3.8, "centre_eV": -6.32, "lower_mark_eV": -9.5, "upper_mark_eV": -1.7}, "H 1s": {"electrons_per_atom": 0.5, "centre_eV": -7.47, "lower_mark_eV": -9.6, "upper_mark_eV": -3.4}, "Se 4p": {"electrons_per_atom": 4.7, "centre_eV": -1.23, "lower_mark_eV": -3.9, "upper_mark_eV": -0.2}}, "shares_within_0.3_eV_of_the_valence_band_top_percent": {"Se 4p": 89, "N 2p": 7, "H 1s": 1, "Sn 5p": 1, "the rest": 2}, "shares_within_0.3_eV_of_the_conduction_band_bottom_percent": {"Se 4p": 50, "Sn 5s": 34, "Sn 5p": 5, "H 1s": 2, "N 2p": 2, "the rest": 7}, "shares_of_the_highest_filled_state_percent": {"Se 4p": 90, "N 2p": 7, "H 1s": 1, "the rest": 2}, "shares_of_the_lowest_empty_state_percent": {"Se 4p": 49, "Sn 5s": 35, "Sn 5p": 5, "H 1s": 2, "N 2p": 2, "the rest": 7}}, "structure": {"cell": {"a": 6.579, "b": 9.456, "c": 9.695, "alpha": 93.82, "beta": 99.13, "gamma": 103.73}, "sites": [["Sn", "2i", 0.1971, 0.1152, 0.1269], ["N", "2i", 0.0359, 0.6221, 0.213], ["N", "2i", 0.0646, 0.5322, 0.8197], ["N", "2i", 0.068, 0.7503, 0.5322], ["N", "2i", 0.227, 0.6927, 0.6136], ["N", "2i", 0.3736, 0.2347, 0.6878], ["N", "2i", 0.3856, 0.4863, 0.4736], ["N", "2i", 0.4614, 0.7571, 0.193], ["H", "2i", 0.0313, 0.3234, 0.8624], ["H", "2i", -0.0039, 0.6549, 0.3052], ["H", "2i", 0.0027, 0.8046, 0.6013], ["H", "2i", 0.0321, 0.4234, 0.1276], ["H", "2i", 0.1475, 0.8308, 0.4801], ["H", "2i", 0.158, 0.6317, 0.6911], ["H", "2i", 0.2082, 0.5462, 0.8847], ["H", "2i", 0.2417, 0.1645, 0.7101], ["H", "2i", 0.2788, 0.6185, 0.5476], ["H", "2i", 0.3177, 0.3922, 0.5123], ["H", "2i", 0.3133, 0.6917, 0.209], ["H", "2i", 0.3595, 0.7744, 0.6603], ["H", "2i", 0.3665, 0.4599, 0.3674], ["H", "2i", 0.4132, 0.1789, 0.606], ["H", "2i", 0.438, 0.8588, 0.1751], ["H", "2i", 0.4957, 0.2884, 0.8956], ["Se", "2i", 0.2157, 0.9297, 0.921], ["Se", "2i", 0.3161, 0.0351, 0.3574], ["Se", "2i", 0.37, 0.3689, 0.0898]], "relaxed_in": "r²SCAN+rVV10", "starting_structure": "a measured one from the Crystallography Open Database"}, "ground_state": {"method": "r²SCAN+rVV10", "program": "our DFT code", "energy_above_hull_meV_per_atom": 138, "magnetic_order": "none"}, "notes_on_the_results": {"notes": ["What a shell has below the lowest energy that is counted, as in the 2s bands of N, O and F, is left out, so its count can be short. That limit may run through a band here, so the marks and centres of Sn 5p may depend on it."]}, "run_times": {"this_property": ["Our DFT code, r²SCAN+rVV10 single point with density of states (54 atoms, 36 k-points, 324-point k-mesh for the density of states): 63 s on 16 vCPUs (AMD EPYC)."]}}